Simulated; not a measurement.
{"formula": "CaHg2TeO6", "space_group": "R-3", "property": "effective masses", "method": {"name": "r²SCAN without spin–orbit coupling or phonons, as the bare bands' conductivity masses, averaged over each edge's carriers at 300 K", "program": "The DFT code and BoltzTraP2 26.3.1"}, "notes": ["A carrier's mass is the harmonic mean over directions.", "The distance to the next band is the least at one k-point, among the states within 0.1 eV of the edge.", "Spin–orbit coupling on its heavy atoms can change the masses markedly.", "The remaining notes are on the crystal's structure and ground state.", "The gap in r²SCAN is typically 20 to 30% too narrow, by our tests."], "caution": "Some of these results are doubtful; see the notes after them.", "structure": {"cell": {"a": 5.674, "c": 14.401}, "sites": [["Ca", "3a", 0, 0, 0], ["Hg", "6c", 0, 0, 0.2487], ["Te", "3b", 0, 0, 0.5], ["O", "18f", 0.0357, 0.2944, 0.5778]], "relaxed_in": "r²SCAN", "starting_structure": "a calculated one from the Alexandria database"}, "values": {"electron_mass_mₑ": 0.33, "electron_masses_by_direction_mₑ": {"in the ab plane": 0.3, "along c": 0.4}, "electron_density_of_states_mass_mₑ": 0.33, "effective_density_of_conduction_states_at_300_K_per_cm3": 4.7e+18, "conduction_bottom_at": "Γ", "distance_to_the_next_conduction_band_eV": 2.1, "hole_mass_mₑ": 2.4, "hole_masses_by_direction_mₑ": {"in the ab plane": 2.0, "along c": 4.2}, "hole_density_of_states_mass_mₑ": 3.9, "effective_density_of_valence_states_at_300_K_per_cm3": 1.9e+20, "valence_top_at": "Γ", "distance_to_the_next_valence_band_eV": 0.0}, "ground_state": {"method": "r²SCAN", "program": "dft", "energy_above_hull_meV_per_atom": 1, "magnetic_order": "none"}, "notes_on_the_results": {"notes": ["Two bands meet at the valence top, to within 5 meV.", "The gap of these bands, 1.31 eV, is well under HSE06's with spin–orbit coupling, 2.22, so their edges may be other states than the real ones, or have other shapes."], "on_the_method": {"known_error": "These bands' gap is far from HSE06's, which our tests don't cover, and a light band's mass can then be off by a factor of two or more."}}, "run_times": {"this_property": ["r²SCAN single point with band energies, 3 runs (10 atoms, 4×4×4 k-mesh): from 10 s to 31 s (both of those: bands at 85 k-points) on 4 vCPUs (Intel Xeon), summing to 72 s.", "r²SCAN single point with band energies, 3 runs (10 atoms, 4×4×4 k-mesh): from 8 s to 11 s (both of those: bands at 320 k-points) on 16 vCPUs (Intel Xeon), summing to 28 s.", "BoltzTraP2, band interpolation and Boltzmann transport (10 atoms, 3 bands, 440 irreducible k-points): 23 s on 4 vCPUs (Intel Xeon).", "Together these used 14 vCPU-minutes."]}}